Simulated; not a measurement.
{"formula": "C8H10ClN3O", "space_group": "P-1", "property": "band gap", "method": {"name": "HSE06, without phonons or spin–orbit coupling, but for the values that name the coupling", "program": "dft", "known_error": ""}, "notes": ["HSE06's band edges were sought on its k-mesh, at points where the ground state's bands lie at or near their edges, and where its own levels pointed to a narrower gap. So a place that symmetry doesn't fix is usually taken from those bands, and is only rough.", "Coordinates of k are in the reciprocal axes of the conventional cell."], "caution": "The crystal's structure or ground state is in some doubt; see the notes after the results.", "values": {"band_gap_eV": 3.7, "gap_type": "indirect", "valence_top_at": "near k = (0.26, −0.34, 0.02)", "conduction_bottom_at": "Γ", "least_direct_gap_eV": 3.75, "least_direct_gap_at": "near k = (0.03, −0.32, 0.22)", "band_gap_with_spin_orbit_eV": 3.7}, "structure": {"cell": {"a": 7.018, "b": 8.367, "c": 8.596, "alpha": 114.5, "beta": 99.88, "gamma": 90.13}, "sites": [["C", "2i", 0.0016, 0.3319, 0.0912], ["C", "2i", 0.0212, 0.4873, 0.2425], ["C", "2i", 0.1197, 0.4783, 0.6558], ["C", "2i", 0.1244, 0.1334, 0.8154], ["C", "2i", 0.1369, 0.2855, 0.9728], ["C", "2i", 0.2784, 0.6004, 0.7017], ["C", "2i", 0.2844, 0.1549, 0.7517], ["C", "2i", 0.2926, 0.7526, 0.8515], ["H", "2i", 0.0137, 0.0249, 0.7546], ["H", "2i", 0.1082, 0.3556, 0.5399], ["H", "2i", 0.1456, 0.5805, 0.2773], ["H", "2i", 0.1803, 0.8962, 0.0647], ["H", "2i", 0.3367, 0.8958, 0.3611], ["H", "2i", 0.3339, 0.0733, 0.6346], ["H", "2i", 0.3908, 0.5783, 0.6251], ["H", "2i", 0.4115, 0.8533, 0.8972], ["H", "2i", 0.4485, 0.8151, 0.4814], ["H", "2i", 0.5046, 0.3658, 0.8565], ["O", "2i", 0.3497, 0.7873, 0.3771], ["N", "2i", 0.1558, 0.7817, 0.9501], ["N", "2i", 0.2953, 0.3931, 0.0033], ["N", "2i", 0.3811, 0.3096, 0.8673], ["Cl", "2i", 0.3159, 0.1232, 0.2916]], "relaxed_in": "r²SCAN+rVV10", "starting_structure": "a measured one from the Crystallography Open Database"}, "ground_state": {"method": "r²SCAN+rVV10", "program": "dft", "energy_above_hull_meV_per_atom": 214, "band_gap_eV": 2.98, "magnetic_order": "none"}, "notes_on_the_results": {"notes": ["Spin–orbit coupling doesn't change the gap in r²SCAN on this structure, and so is taken not to change HSE06's.", "The remaining notes are on the crystal's structure and ground state.", "The crystal's relaxation moved far from the starting structure."]}, "run_times": {"this_property": ["HSE06 single point with band energies (46 atoms, 36 k-points, bands at 8 k-points): 28 s on 32 vCPUs (AMD EPYC).", "r²SCAN single point, 2 runs (46 atoms): 7 s (36 k-points) and 16 s (96 k-points) on 16 vCPUs (AMD EPYC).", "r²SCAN single point with band energies, 2 runs (46 atoms, 36 k-points): 9 s (bands at 37 k-points) and 17 s (bands at 93 k-points) on 16 vCPUs (AMD EPYC).", "r²SCAN+SOC single point with band energies (46 atoms, 36 k-points, with a search for the band edges over many further k-points): 23 s on 16 vCPUs (AMD EPYC).", "Together these used 34 vCPU-minutes.", "Of these, the runs added for a study of the band edges with spin–orbit coupling (methods run: r²SCAN, r²SCAN+SOC) used 19 vCPU-minutes.", "A calculation may also rest on runs that weren't added for it."]}}